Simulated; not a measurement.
{"formula": "SrIn2Ga", "space_group": "Amm2", "property": "plasma frequency and Fermi velocity", "method": {"name": "r²SCAN", "program": "The DFT code and BoltzTraP2 26.3.1", "known_error": "In our tests on 28 metals, its plasma frequencies missed the measured ones by 13% in the median and were mostly too high, most of all in the magnets Fe and FeSn, at 1.7 and 2.6 times the measured."}, "notes": ["BoltzTraP2 interpolated the bands from 2967 irreducible k-points. The sums over the Fermi surface are at 300 K, without spin–orbit coupling. The plasma frequency is Drude's, unscreened. All electrons are taken to have one mean free path λ, which isn't calculated. Correlations that make electrons heavier are left out."], "values": {"plasma_frequency_eV": 3.92, "rms_fermi_velocity_1e5_m_per_s": 6.53, "resistivity_times_mean_free_path_1e-16_ohm_m2": 22.8, "lowest_plasma_frequency_eV": 3.45, "highest_plasma_frequency_eV": 4.36, "resistivity_times_mean_free_path_along_best_axis_1e-16_ohm_m2": 19.7, "resistivity_times_mean_free_path_along_worst_axis_1e-16_ohm_m2": 27.9}, "structure": {"cell": {"a": 7.397, "b": 4.841, "c": 11.905}, "sites": [["Sr", "2a", 0, 0, 0], ["Sr", "2b", 0.5, 0, 0.1767], ["In", "2a", 0, 0, 0.2869], ["In", "2b", 0.5, 0, 0.8797], ["In", "4c", 0.2983, 0, 0.4754], ["Ga", "4c", 0.1899, 0, 0.7063]], "relaxed_in": "r²SCAN", "starting_structure": "a calculated one from the Alexandria database"}, "ground_state": {"method": "r²SCAN", "program": "dft", "energy_above_hull_meV_per_atom": 102, "magnetic_order": "none"}, "notes_on_the_results": {"notes": ["The plasma frequency is 4.36 eV along c, 3.89 along a and 3.45 along b, with a root mean square of 3.92. On their own k-mesh, these sums have 0.37 states per eV and atom at the Fermi level.", "The resistivity times λ is 19.7 × 10⁻¹⁶ Ω m² along c, 22.4 along a and 27.9 along b, with a harmonic mean of 22.8."]}, "run_times": {"this_property": ["r²SCAN single point with band energies (8 atoms, 240 k-points, bands at 70 k-points): 27 s on 4 vCPUs (AMD EPYC).", "r²SCAN single point with band energies, 9 runs (8 atoms, 240 k-points): from 14 s (bands at 172 k-points) to 1.8 min (bands at 1,145 k-points) on 16 vCPUs (AMD EPYC), summing to 5.3 min.", "BoltzTraP2, band interpolation and Boltzmann transport, 5 runs (8 atoms, 6 bands): from 5 s (70 irreducible k-points) to 67 s (2,967 irreducible k-points) on 4 vCPUs (AMD EPYC), summing to 97 s.", "Together these used 93 vCPU-minutes."]}}